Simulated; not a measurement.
{"fragment": "Cl", "formula": "Cl", "covered_by": "(EtCp)*, 5 in the cell, or 3.3 a nm²", "abbreviations": {"EtCp": "ethylcyclopentadienyl, C7H9"}, "face": "NiSi₂(111)", "about": "Part of a network of reactions for the thermal atomic layer deposition of NiSi2 on itself. The slab was cut from the crystal at rev-vdW-DF2's lattice (a = 5.437 Å), and is 10.9 Å thick, with its lowest 50% of atoms held and Si outermost. In rev-vdW-DF2 it had the lowest surface energy of 18 endings of 9 low-index faces that aren't polar, each in its smallest cell, at chemical potentials midway between those of the film's equilibria with its two neighbouring solids. In rev-vdW-DF2's tests of this slab with Cl, CO and an adatom, a finer k-mesh than the energies' moved an energy of adsorption by up to 0.02 eV (2.5%), a wider cell (where the site was the same) by 0.009 eV (1.1%), and more held layers by 0.01 eV (1.2%), where the percentages are of those energies' mean size.", "method": "Plane-wave PAW DFT in our DFT code. rev-vdW-DF2 made the structures and vibrations, from starts that learned potentials proposed, and r²SCAN+rVV10, optB88-vdW and RPBE are single points on those structures. optB88-vdW is close kin to rev-vdW-DF2, so their agreement shows little. RPBE has no dispersion, so it binds large fragments too weakly, to the slab and to each other. A star marks what is adsorbed. Energies are electronic, with no zero-point energy unless they say so. PET-MAD ran with D3 dispersion. The slab is Ni48Si96, with its lowest 72 atoms held, in a cell of 1.54 nm² by 30 Å, with a dipole correction. Its k-mesh is 2×2 shifted for structures and 2×2 shifted for energies, which are extrapolated from a Gaussian smearing of 0.2 eV. Each energy had a search for lower electronic states. rev-vdW-DF2's also tested for a magnet, and the other methods have spin only where it found one. In a bond or a structure the slab's atoms are marked (s) and the layer's (l), and z is from the slab's highest atom under the layer alone. Atoms count as bonded within 1.22 times the sum of their covalent radii plus 0.1 Å, and hollows of different stacking aren't told apart. Wavenumbers are with the slab held still, so by the reduced mass the stretch of a bond to one of its atoms is too low, by up to about half where that atom is much the lighter. The layer is held still too, so the stretch of a heavy atom's bond to one of its light atoms can be several times too low. The layer's copies are spectators, and whatever the equation names is added to them. Every structure has that same count, which stay whole on the slab but are arranged anew, and its energy is taken against the layer alone, as its own search arranged it, which needn't be the lowest way. What is added can squeeze the spectators into the rest of a small cell, which can cost more than on a wide face at this coverage. Only a metal atom that is added, bare or in a complex, may bond to spectators, and not if one of its ligands is their like. Any other bond to one counts as another species, and so as another step. Whether such a layer would form, or last at a process's temperature, isn't tested here.", "the_layer_alone_in_rev-vdW-DF2": {"copies_by_their_bonds": {"C to 1 Si (×3)": 2, "C to 1 Si": 2, "C to 1 Ni; C to 1 Si (×2)": 1}}, "known_errors": ["Against 9 binding energies of H, O and small molecules on Ru, Rh and Ir, derived from measurements, the mean absolute error was 0.33 eV (29% of the mean size) in rev-vdW-DF2, 0.49 (43%) in r²SCAN+rVV10, 0.33 (29%) in optB88-vdW and 0.29 (25%) in RPBE. In rev-vdW-DF2, all of them were too strong. RPBE's error is mostly that of NH₃ and two alkanes, which it binds too weakly or not at all. In rev-vdW-DF2, 7 differences between them of over 0.2 eV (0.61 on average) were 25% off, and 100% had the right sign. So rev-vdW-DF2 missed our pass mark (0.2 eV and 25%, with differences under 50% off and 85% right in sign). Trends between faces are barely tested. No measured case had a halogen, a precursor or a large ligand, or was on Mo or a compound.", "That check is of clean faces. Among spectators only two values were checked, water's binding among O on Ru and CO's barrier to burning among O on Rh (with 0.44 of a layer, against the measured 0.5), and the mean absolute error was 0.18 eV (20% of the mean size) in rev-vdW-DF2, 0.33 (37%) in r²SCAN+rVV10, 0.18 (21%) in optB88-vdW and 0.27 (30%) in RPBE. These are too few for a pass.", "A lower arrangement may exist. A fragment that is no step's reactant has seldom had such a start.", "Of 161 random states and tops on covered faces, a search twice as long from another seed found one lower by over 0.1 eV for 29 (18%), by 1.12 eV at most, and only a higher one for 25. It found one for 1 of the 2 that had none.", "In 14 random cases with no spin in the narrower cells, VASP's r²SCAN+rVV10 gave the saddles' heights over their two ends within 0.008 eV of this program's on average (1.0% of their mean size), and 0.04 eV at worst."], "search": "The learned potential PET-MAD relaxed 56 starts, and then 32 changes to the lowest. Another learned potential relaxed the lowest again. DFT relaxed 4 of the proposed structures.", "reaction": "Cl(g) → Cl*", "its_energy_eV": {"covered": {"rev-vdW-DF2": -3.21, "r²SCAN+rVV10": -3.33, "optB88-vdW": -3.23, "RPBE": -2.54, "range": "0.79 eV, 26% of their mean size (0.12 eV without RPBE)", "signs": "agree"}, "clean": {"rev-vdW-DF2": -3.57, "r²SCAN+rVV10": -3.67, "optB88-vdW": -3.57, "RPBE": -3.21}}, "rise_from_the_clean_face_eV": {"rev-vdW-DF2": 0.36, "r²SCAN+rVV10": 0.34, "optB88-vdW": 0.34, "RPBE": 0.67, "range": "0.33 eV, 77% of their mean size (0.02 eV without RPBE)", "signs": "agree"}, "in_rev-vdW-DF2": {"bonded": "Cl to 1 Si", "bonded_on_the_clean_face": "Cl to 1 Si", "bonds_to_the_slab_Å": {"Cl1–Si(s)": [2.12]}, "bader_charge_e": -0.73, "work_function_eV": {"the_layer_alone": 3.86, "with_it": 3.96}, "to_the_nearest_spectators_Å": ["Cl1–H(l) 2.64", "Cl1–H(l) 3.09", "Cl1–C(l) 3.18"], "structure_Å": "Cl1 0.00 0.00 1.99; Si(s) 0.15 -0.25 -0.11; H(l) -0.67 2.55 1.83; H(l) -1.94 1.44 3.93; C(l) 0.08 -2.79 3.51"}, "notes": ["Some of the clean face's values are from a cell of another width."], "run_times": ["a search for a fragment's layers with the learned potential PET-MAD (288 atoms): 11,921 s on 16 vCPUs (AMD EPYC).", "anneals by molecular dynamics, and relaxations with a learned potential, and not DFT (224 atoms): 62 s on one shared H100.", "relaxations with a learned potential, and not DFT, 2 runs (224 to 225 atoms): 2 s each on one shared H100.", "rev-vdW-DF2 relaxation of a slab in our DFT code, 9 runs (224 to 225 atoms): 260 to 827 s each on 16 vCPUs (AMD EPYC, Intel Xeon).", "rev-vdW-DF2 single point on a slab in our DFT code, with a search for lower electronic states, 6 runs (224 to 225 atoms): 64 to 969 s each on 16 vCPUs (AMD EPYC).", "a search for a fragment's poses with the learned potential PET-MAD (145 atoms): 118 s on 16 vCPUs (AMD EPYC).", "a search for a fragment's poses among spectators with the learned potential PET-MAD (225 atoms): 1,746 s on 16 vCPUs (AMD EPYC).", "r²SCAN+rVV10 single point on a slab in our DFT code, with a search for lower electronic states, 3 runs (224 to 225 atoms): 334 to 363 s each on 16 vCPUs (AMD EPYC).", "optB88-vdW single point on a slab in our DFT code, with a search for lower electronic states, 3 runs (224 to 225 atoms): 85 to 111 s each on 16 vCPUs (AMD EPYC).", "RPBE single point on a slab in our DFT code, with a search for lower electronic states, 3 runs (224 to 225 atoms): 56 to 90 s each on 16 vCPUs (AMD EPYC).", "rev-vdW-DF2 force constants of an adsorbate by finite differences in our DFT code (225 atoms): 282 s on 16 vCPUs (AMD EPYC)."]}